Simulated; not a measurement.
{"formula": "AgCuAlF6", "space_group": "C2/c", "property": "altermagnetism and spin splitting", "method": {"name": "r²SCAN+U (U = 3 eV on Cu)", "program": "dft", "known_error": "Its classing of a given order agreed with a second analysis for all 137 antiferromagnets in our tests, so it is as sure as the calculated order and structure."}, "notes": ["These values belong to the calculated collinear order, which may well not be the real one, and another order would have others.", "The remaining notes are on the crystal's structure and ground state.", "In our tests on five chlorides and bromides, the gap in r²SCAN with a U was up to 1.5 eV too narrow. We have tested no fluoride, whose gap may be several eV too narrow.", "r²SCAN+U can choose the wrong magnetic order, or give one to a crystal that really has none.", "Where Cu is beyond divalent, the gap and the moments can be false: r²SCAN with a U gave both to LaCuO₃, whose films are paramagnetic metals (Wang et al., arXiv:2504.07369, 2025).", "With a U, an order of the d orbitals can distort a crystal far more than it really does."], "caution": "The crystal's structure or ground state is in some doubt; see the notes after the results.", "values": {"is_altermagnet": false, "largest_spin_moment_within_a_sphere_μB": 0.81}, "structure": {"cell": {"a": 5.06, "b": 9.031, "c": 10.303, "beta": 90.49}, "sites": [["Ag", "4a", 0, 0, 0], ["Cu", "4e", 0, 0.329, 0.25], ["Al", "4e", 0, 0.6631, 0.25], ["F", "8f", 0.1384, 0.4819, 0.6526], ["F", "8f", 0.1763, 0.1932, 0.656], ["F", "8f", 0.2169, 0.1781, 0.1439]], "relaxed_in": "r²SCAN+U (U = 3 eV on Cu)", "starting_structure": "a calculated one from the Alexandria database"}, "ground_state": {"method": "r²SCAN+U", "program": "dft", "energy_above_hull_meV_per_atom": 43, "magnetic_order": "antiferromagnetic", "kind_of_order_is_decided_in_this_method": false}, "notes_on_the_results": {"notes": ["In the calculated order, spins are parallel out to 5.18 Å, and opposed in all of the Cu–Cu pairs at 5.89 Å and in all at 5.93 Å. The real crystal's pattern can be another.", "It isn't an altermagnet, since an inversion takes one spin's atoms to the other's, which makes the two spins' bands the same at every k-point. None of the orders that were searched is one.", "The remaining notes are on the crystal's structure and ground state.", "The crystal's relaxation began in space group P-31c with 18 atoms in the primitive cell, and didn't keep that symmetry.", "The magnetic order is undecided, since the lowest states are too close to rank with confidence.", "The gap depends on the order: in r²SCAN+U and on the same k-points, another state, with a net moment of 1.0 μB per formula unit, has a gap that is 0.06 eV narrower."]}}